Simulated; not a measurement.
{"formula": "NaAgSrBr4", "space_group": "Imma", "property": "effective masses", "method": {"name": "r²SCAN+rVV10 without spin–orbit coupling or phonons, as the bare bands' conductivity masses, averaged over each edge's carriers at 300 K", "program": "The DFT code and BoltzTraP2 26.3.1", "known_error": "In our tests against HSE06 with spin–orbit coupling, r²SCAN's mean masses were 8% off for the electrons of 12 semiconductors and 13% off for the holes of nine, which were mostly too light."}, "notes": ["A carrier's mass is the harmonic mean over directions.", "The distance to the next band is the least at one k-point, among the states within 0.1 eV of the edge.", "The remaining notes are on the crystal's structure and ground state.", "r²SCAN+rVV10 puts Cu's and Ag's filled d levels too high, so such a compound's gap is typically 1 to 2 eV too narrow, and can close."], "values": {"electron_mass_mₑ": 0.34, "electron_masses_by_direction_mₑ": {"along b": 0.3, "along c": 0.36, "along a": 0.38}, "electron_density_of_states_mass_mₑ": 0.34, "effective_density_of_conduction_states_at_300_K_per_cm3": 4.9e+18, "conduction_bottom_at": "Γ", "distance_to_the_next_conduction_band_eV": 1.06, "hole_mass_mₑ": 2.4, "hole_masses_by_direction_mₑ": {"along c": 1.5, "along b": 3.3, "along a": 3.8}, "hole_density_of_states_mass_mₑ": 2.5, "effective_density_of_valence_states_at_300_K_per_cm3": 9.7e+19, "valence_top_at": "Γ", "distance_to_the_next_valence_band_eV": 0.03}, "structure": {"cell": {"a": 8.319, "b": 8.963, "c": 11.805}, "sites": [["Na", "4c", 0.25, 0.25, 0.25], ["Ag", "4e", 0, 0.25, 0.6552], ["Sr", "4a", 0, 0, 0], ["Br", "8h", 0, 0.0206, 0.2547], ["Br", "8i", 0.2467, 0.25, -0.0009]], "relaxed_in": "r²SCAN+rVV10", "starting_structure": "a calculated one from the Alexandria database"}, "ground_state": {"method": "r²SCAN+rVV10", "program": "dft", "energy_above_hull_meV_per_atom": 58, "magnetic_order": "none"}, "run_times": {"this_property": ["r²SCAN+rVV10 single point with band energies, 6 runs (14 atoms, 3×3×3 k-mesh): from 9 s (bands at 27 k-points) to 44 s (bands at 320 k-points) on 16 vCPUs (Intel Xeon), summing to 2.0 min.", "BoltzTraP2, band interpolation and Boltzmann transport (14 atoms, 8 bands, 392 irreducible k-points): 10 s on 4 vCPUs (Intel Xeon).", "Together these used 32 vCPU-minutes."]}}